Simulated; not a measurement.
{"material": "amorphous Al₀.₇Lu₀.₃O₀.₉₁N₀.₃₉ on GaN", "family": "amorphous insulators on GaN and silicon carbide", "design": {"channel": "GaN", "host": "Al", "guest": "Lu", "share": 0.3, "nitrogen": 0.3}, "what": "one cell of amorphous Al₀.₇Lu₀.₃O₀.₉₁N₀.₃₉", "formula": "Al37Lu16N21O48", "method": "Quenched from the melt with the learned potential PET-MAD, which also gave the vibrations, and relaxed with its cell in r²SCAN (our DFT code). The gap with vibrations is from one snapshot, so its difference from the gap at rest is noisy. A gap is at Γ. It passes over one filled level for every 20 anions, and up to as many empty ones that are spread over fewer than ten atoms. The optical permittivity is from r²SCAN in VASP.", "check_against_measurements": {"summary": "Barriers for holes were compared with 18 photoemission values from three groups, mostly of simple oxides on GaN. A change of insulator within one group's values was 0.63 eV off, against 1.03 eV for predicting no change, but among the metal oxides alone it was hardly better than predicting no change. Barriers for electrons failed the same check (1.6 eV off, no better than no change), and oxynitrides, the interface's own dipole and the other properties are unchecked.", "properties": {"barrier for holes": {"bar": "missed, with an error in a change of 0.63 eV, where 0.5 was allowed and predicting no change gives 1.03", "least_change_taken_as_resolved": "0.65 eV"}}, "failed": {"barrier for electrons": "an error in a change of 1.63 eV, against a bar of 0.50 and 1.60 for predicting no change"}}, "known_limit": "Against 12 measured cases on GaN and SiC, ten of this method's conduction edges were within about 0.8 eV, as often high as low. MgO's was about 3 eV too low, and that of an oxide of Al and Ti 1.5 eV too high. So a change in the barrier for electrons between insulators was no better than predicting none.", "caveats": ["By our own rule, a cell is partly crystallised if its cations' strongest Bragg peak is over half a perfect crystal's. Glassy ones have 0.15 to 0.4 of it, and some lie between.", "The hybrid's gaps of these glasses can miss those of real films by about 2 eV either way. Silica's is 9.9 eV against a measured 8.9 (Afanas'ev and Stesmans, 2000), and MgO's barriers on GaN are 2.3 eV for holes and 0.1 for electrons, against a measured 1.2 and 2.8 (Supardan and colleagues, 2019)."], "quench_ps": 13.8, "partly_crystallised": false, "gap_ev": {"r2scan": 3.221, "hse06": 4.088, "dielectric_dependent_pbe0": 5.103, "dielectric_dependent_pbe0_with_vibrations": 4.94}, "cations": {"Al": {"anions_around": 4.135, "median_bond_angstrom": 1.826}, "Lu": {"anions_around": 5.875, "median_bond_angstrom": 2.272}}, "largest_force_left_ev_angstrom": 0.035, "structure_from_learned_potential": {"lattice_angstrom": [[11.53, 0.0, 0.0], [0.0, 11.53, 0.0], [0.0, 0.0, 11.53]], "sites_fractional": [["Al", 0.3502, 0.0811, 0.3241], ["Al", 0.0274, 0.7938, 0.8443], ["O", 0.5117, 0.6769, 0.7803], ["Al", 0.7819, 0.0506, 0.2548], ["N", 0.8636, 0.3351, 0.3499], ["N", 0.6783, 0.8793, 0.646], ["N", 0.1073, 0.6467, 0.583], ["Al", 0.1439, 0.6063, 0.8677], ["Lu", 0.7588, 0.6701, 0.4932], ["N", 0.3857, 0.1838, 0.1977], ["Al", 0.7844, 0.8593, 0.9547], ["N", 0.0304, 0.8372, 0.9941], ["Al", 0.5897, 0.0047, 0.6925], ["N", 0.4009, 0.7608, 0.3458], ["N", 0.7714, 0.1045, 0.4087], ["N", 0.7377, 0.5345, 0.9372], ["Al", 0.3222, 0.852, 0.2522], ["Lu", 0.5364, 0.5086, 0.5666], ["N", 0.9923, 0.6355, 0.8265], ["Al", 0.4874, 0.3394, 0.9023], ["O", 0.5458, 0.7798, 0.1281], ["O", 0.3574, 0.58, 0.18], ["O", 0.7495, 0.4249, 0.1811], ["O", 0.8511, 0.2424, 0.8332], ["Lu", 0.5711, 0.6727, 0.9745], ["Lu", 0.3172, 0.073, 0.8114], ["O", 0.1861, 0.4152, 0.1995], ["O", 0.9598, 0.4977, 0.14], ["Al", 0.747, 0.2872, 0.2507], ["O", 0.4367, 0.9837, 0.6861], ["O", 0.5645, 0.5452, 0.1061], ["Al", 0.0565, 0.0178, 0.7072], ["Al", 0.5656, 0.924, 0.1672], ["Lu", 0.0833, 0.0407, 0.2611], ["O", 0.2716, 0.2097, 0.4052], ["Al", 0.2712, 0.2875, 0.2565], ["O", 0.4189, 0.964, 0.2064], ["N", 0.205, 0.0555, 0.641], ["Al", 0.3346, 0.9798, 0.5689], ["Al", 0.6327, 0.7578, 0.7409], ["O", 0.8898, 0.758, 0.6073], ["O", 0.6153, 0.1497, 0.6351], ["O", 0.2165, 0.3809, 0.5538], ["Al", 0.9856, 0.9871, 0.9801], ["O", 0.1007, 0.2625, 0.74], ["Al", 0.3074, 0.8094, 0.9737], ["O", 0.7009, 0.9256, 0.2316], ["Al", 0.1306, 0.8063, 0.5848], ["O", 0.6024, 0.2499, 0.2793], ["O", 0.1525, 0.2029, 0.2096], ["N", 0.1547, 0.5838, 0.0271], ["N", 0.907, 0.0215, 0.6407], ["Lu", 0.0272, 0.6835, 0.3907], ["Al", 0.385, 0.0589, 0.0726], ["O", 0.2698, 0.1344, 0.9913], ["Al", 0.1066, 0.7432, 0.0952], ["O", 0.0357, 0.0724, 0.8547], ["O", 0.5763, 0.3858, 0.7709], ["O", 0.2402, 0.9707, 0.3159], ["Al", 0.8602, 0.4095, 0.5074], ["Al", 0.9722, 0.6329, 0.6671], ["Al", 0.5344, 0.2138, 0.1443], ["O", 0.9385, 0.2738, 0.5533], ["Al", 0.8753, 0.4659, 0.2626], ["N", 0.5619, 0.0584, 0.0664], ["Al", 0.8588, 0.8203, 0.2173], ["Al", 0.2652, 0.5206, 0.2787], ["O", 0.046, 0.0743, 0.0825], ["O", 0.8074, 0.7642, 0.0786], ["Lu", 0.5777, 0.1734, 0.4491], ["O", 0.3709, 0.4255, 0.9627], ["N", 0.0877, 0.315, 0.9761], ["O", 0.2858, 0.8241, 0.5661], ["O", 0.6183, 0.0607, 0.8352], ["N", 0.4807, 0.3208, 0.5384], ["O", 0.9127, 0.9644, 0.2551], ["N", 0.3633, 0.5878, 0.5664], ["O", 0.428, 0.0473, 0.455], ["O", 0.0208, 0.1103, 0.4186], ["O", 0.2017, 0.6233, 0.3682], ["Lu", 0.344, 0.6862, 0.7358], ["Al", 0.8989, 0.2011, 0.4188], ["N", 0.2351, 0.5254, 0.7694], ["Lu", 0.1272, 0.2133, 0.5569], ["Al", 0.3407, 0.3363, 0.4742], ["Lu", 0.7467, 0.4739, 0.7564], ["O", 0.245, 0.8109, 0.1203], ["O", 0.0768, 0.8655, 0.7159], ["Lu", 0.9001, 0.9474, 0.4584], ["Lu", 0.8056, 0.187, 0.6594], ["O", 0.6113, 0.5884, 0.4196], ["O", 0.6815, 0.6215, 0.6629], ["O", 0.3453, 0.4067, 0.3404], ["O", 0.7322, 0.3626, 0.5861], ["O", 0.3827, 0.6757, 0.9625], ["O", 0.207, 0.7566, 0.8601], ["O", 0.0628, 0.8552, 0.4567], ["O", 0.7843, 0.1703, 0.1581], ["Lu", 0.5195, 0.6452, 0.2572], ["Al", 0.3213, 0.698, 0.4597], ["Al", 0.5486, 0.9584, 0.9301], ["O", 0.8896, 0.5132, 0.6222], ["N", 0.5939, 0.303, 0.0195], ["Lu", 0.8927, 0.6145, 0.9991], ["N", 0.6417, 0.8314, 0.8947], ["Al", 0.8337, 0.8841, 0.6873], ["O", 0.873, 0.8414, 0.8283], ["Al", 0.2168, 0.526, 0.6085], ["Al", 0.5113, 0.2689, 0.6851], ["Al", 0.1429, 0.1879, 0.0582], ["Al", 0.0065, 0.2345, 0.8565], ["N", 0.4011, 0.2422, 0.7994], ["N", 0.3883, 0.9423, 0.9449], ["O", 0.8837, 0.55, 0.3956], ["O", 0.8314, 0.0002, 0.9906], ["O", 0.0057, 0.7402, 0.2121], ["Al", 0.6653, 0.4475, 0.0537], ["Lu", 0.721, 0.1532, 0.9717], ["O", 0.8385, 0.7821, 0.3677], ["Al", 0.0913, 0.4415, 0.0815], ["Al", 0.3249, 0.5542, 0.0354], ["Lu", 0.2403, 0.3513, 0.8376]]}, "structure_after_r2scan": {"lattice_angstrom": [[11.699, 0.176, 0.047], [0.176, 11.459, -0.287], [0.047, -0.287, 11.379]], "sites_fractional": [["Al", 0.3395, 0.0805, 0.3219], ["Al", 0.0337, 0.7995, 0.8551], ["O", 0.5174, 0.6761, 0.7795], ["Al", 0.7681, 0.059, 0.2656], ["N", 0.8657, 0.3377, 0.3439], ["N", 0.6849, 0.8638, 0.6397], ["N", 0.1077, 0.6396, 0.5883], ["Al", 0.1496, 0.6071, 0.8706], ["Lu", 0.7444, 0.6965, 0.4941], ["N", 0.3861, 0.1831, 0.1974], ["Al", 0.7889, 0.857, 0.9552], ["N", 0.0394, 0.8607, 0.0067], ["Al", 0.5902, 0.9944, 0.6848], ["N", 0.3989, 0.7673, 0.3519], ["N", 0.7836, 0.1164, 0.4231], ["N", 0.7367, 0.5294, 0.9392], ["Al", 0.3161, 0.8527, 0.2568], ["Lu", 0.5493, 0.498, 0.5566], ["N", 0.9988, 0.6396, 0.8365], ["Al", 0.4857, 0.3341, 0.9026], ["O", 0.5694, 0.7882, 0.1422], ["O", 0.3592, 0.5784, 0.1848], ["O", 0.7482, 0.4321, 0.1819], ["O", 0.8478, 0.2629, 0.814], ["Lu", 0.5741, 0.6739, 0.9746], ["Lu", 0.3194, 0.0673, 0.8064], ["O", 0.1855, 0.4151, 0.2011], ["O", 0.9611, 0.5066, 0.1477], ["Al", 0.7414, 0.2966, 0.2526], ["O", 0.4396, 0.9735, 0.6765], ["O", 0.5593, 0.5475, 0.1012], ["Al", 0.0557, 0.0188, 0.7064], ["Al", 0.5544, 0.9374, 0.179], ["Lu", 0.0766, 0.0338, 0.2349], ["O", 0.2681, 0.2105, 0.4033], ["Al", 0.2683, 0.2856, 0.2556], ["O", 0.4044, 0.9621, 0.1993], ["N", 0.2032, 0.0511, 0.6389], ["Al", 0.3332, 0.9706, 0.5621], ["Al", 0.6403, 0.7474, 0.7403], ["O", 0.8929, 0.7428, 0.6076], ["O", 0.6146, 0.1364, 0.6264], ["O", 0.2207, 0.3761, 0.56], ["Al", 0.9741, 0.0029, 0.9768], ["O", 0.0993, 0.2639, 0.7352], ["Al", 0.3109, 0.8118, 0.975], ["O", 0.6362, 0.9965, 0.2912], ["Al", 0.1326, 0.7993, 0.5943], ["O", 0.6005, 0.2611, 0.2858], ["O", 0.157, 0.1955, 0.205], ["N", 0.1599, 0.5883, 0.0316], ["N", 0.907, 0.015, 0.6388], ["Lu", 0.0269, 0.6768, 0.4031], ["Al", 0.3813, 0.0602, 0.0701], ["O", 0.259, 0.1255, 0.989], ["Al", 0.1132, 0.748, 0.093], ["O", 0.023, 0.084, 0.8514], ["O", 0.5794, 0.3702, 0.7741], ["O", 0.2286, 0.9737, 0.3148], ["Al", 0.8631, 0.4145, 0.5087], ["Al", 0.9744, 0.623, 0.6741], ["Al", 0.5321, 0.2157, 0.1502], ["O", 0.9445, 0.2747, 0.5465], ["Al", 0.8729, 0.4697, 0.2655], ["N", 0.5592, 0.0563, 0.0658], ["Al", 0.8862, 0.8118, 0.2129], ["Al", 0.2687, 0.5186, 0.2805], ["O", 0.0169, 0.1079, 0.0769], ["O", 0.8217, 0.7641, 0.0778], ["Lu", 0.5785, 0.1492, 0.4347], ["O", 0.3674, 0.4217, 0.9628], ["N", 0.0855, 0.3262, 0.9716], ["O", 0.2842, 0.8156, 0.5742], ["O", 0.6151, 0.0508, 0.8313], ["N", 0.4834, 0.3109, 0.5343], ["O", 0.8932, 0.9651, 0.2423], ["N", 0.3688, 0.5814, 0.5633], ["O", 0.4171, 0.0401, 0.4498], ["O", 0.0242, 0.1044, 0.4022], ["O", 0.2049, 0.6257, 0.3731], ["Lu", 0.351, 0.6838, 0.7368], ["Al", 0.9088, 0.2064, 0.4082], ["N", 0.2444, 0.5254, 0.7704], ["Lu", 0.1302, 0.2109, 0.5516], ["Al", 0.3444, 0.3335, 0.4749], ["Lu", 0.7516, 0.4533, 0.7568], ["O", 0.2479, 0.8116, 0.1204], ["O", 0.0794, 0.8676, 0.7256], ["Lu", 0.9119, 0.9536, 0.4525], ["Lu", 0.8015, 0.1829, 0.6335], ["O", 0.6117, 0.5946, 0.4153], ["O", 0.6893, 0.6113, 0.6584], ["O", 0.343, 0.4031, 0.342], ["O", 0.7307, 0.3683, 0.5739], ["O", 0.3875, 0.6756, 0.967], ["O", 0.2086, 0.7566, 0.866], ["O", 0.0638, 0.8481, 0.4683], ["O", 0.7715, 0.17, 0.1617], ["Lu", 0.52, 0.651, 0.2591], ["Al", 0.324, 0.695, 0.4613], ["Al", 0.5513, 0.9531, 0.9292], ["O", 0.9032, 0.4943, 0.6416], ["N", 0.5889, 0.3022, 0.0236], ["Lu", 0.891, 0.6013, 0.996], ["N", 0.6511, 0.8245, 0.8943], ["Al", 0.8403, 0.8772, 0.6859], ["O", 0.8813, 0.8455, 0.8302], ["Al", 0.2225, 0.5248, 0.6091], ["Al", 0.5104, 0.2593, 0.6802], ["Al", 0.1336, 0.1959, 0.0518], ["Al", 0.9996, 0.247, 0.8481], ["N", 0.4015, 0.235, 0.7964], ["N", 0.3935, 0.9375, 0.9398], ["O", 0.8798, 0.5528, 0.4073], ["O", 0.8226, 0.0014, 0.9918], ["O", 0.0254, 0.7461, 0.22], ["Al", 0.6623, 0.4457, 0.0541], ["Lu", 0.7104, 0.1498, 0.9707], ["O", 0.8418, 0.7858, 0.3603], ["Al", 0.0947, 0.4508, 0.0843], ["Al", 0.329, 0.5563, 0.0371], ["Lu", 0.2402, 0.3505, 0.8289]]}, "run_times": ["r²SCAN and HSE06 on the channel's crystal in our DFT code (4 atoms): 11 s on 16 vCPUs (Intel Xeon).", "melt, quench and vibrations of the glass with PET-MAD, 6 runs (122 atoms): 2,186 to 2,506 s each on 4 vCPUs (AMD EPYC).", "r²SCAN relaxation of the glass in our DFT code, 6 runs (122 atoms): 172 to 627 s each on 16 vCPUs (AMD EPYC, Intel Xeon).", "levels of the glass in our DFT code, once with HSE06 and twice with dielectric-dependent PBE0, 6 runs (122 atoms): 349 to 1,101 s each on 16 vCPUs (AMD EPYC, Intel Xeon).", "melt and quench of the insulator on the channel with PET-MAD, 10 runs (298 atoms): 1,158 to 2,113 s each on 16 vCPUs (AMD EPYC).", "r²SCAN relaxation of the stack in our DFT code, 10 runs (388 atoms): 337 to 1,440 s each on 16 vCPUs (AMD EPYC, Intel Xeon)."]}